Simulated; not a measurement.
{"formula": "CsLaGeS4", "space_group": "P2_1/m", "property": "effective masses", "method": {"name": "r²SCAN+rVV10 without spin–orbit coupling or phonons, as the bare bands' conductivity masses, averaged over each edge's carriers at 300 K", "program": "The DFT code and BoltzTraP2 26.3.1", "known_error": "In our tests against HSE06 with spin–orbit coupling, r²SCAN's mean masses were 8% off for the electrons of 12 semiconductors and 13% off for the holes of nine, which were mostly too light."}, "notes": ["A carrier's mass is the harmonic mean over directions.", "The distance to the next band is the least at one k-point, among the states within 0.1 eV of the edge.", "Coordinates of k are in the reciprocal axes of the conventional cell.", "The remaining notes are on the crystal's structure and ground state.", "The gap in r²SCAN+rVV10 is typically 20 to 30% too narrow, by our tests."], "structure": {"cell": {"a": 6.6, "b": 6.756, "c": 9.436, "beta": 108.99}, "sites": [["Cs", "2e", 0.23, 0.25, 0.4363], ["La", "2e", 0.2662, 0.25, 0.9511], ["Ge", "2e", 0.7054, 0.25, 0.8237], ["S", "2e", 0.905, 0.25, 0.0637], ["S", "2e", 0.9006, 0.25, 0.6759], ["S", "4f", 0.4855, 0.5063, 0.7895]], "relaxed_in": "r²SCAN+rVV10", "starting_structure": "a calculated one from the Alexandria database"}, "values": {"electron_mass_mₑ": 1.0, "electron_masses_by_direction_mₑ": {"along b": 0.52, "at 13° from a": 1.2, "at 13° from the normal to the ab plane": 6.3}, "electron_density_of_states_mass_mₑ": 1.4, "effective_density_of_conduction_states_at_300_K_per_cm3": 4.4e+19, "conduction_bottom_at": "zone-boundary point k = (0.5, 0, 0)", "distance_to_the_next_conduction_band_eV": 0.35, "hole_mass_mₑ": 0.85, "hole_masses_by_direction_mₑ": {"along b": 0.31, "along a": 3.7, "normal to the ab plane": 47}, "hole_density_of_states_mass_mₑ": 2.3, "effective_density_of_valence_states_at_300_K_per_cm3": 8.8e+19, "valence_top_at": "Γ", "distance_to_the_next_valence_band_eV": 0.2}, "ground_state": {"method": "r²SCAN+rVV10", "program": "dft", "energy_above_hull_meV_per_atom": 0, "magnetic_order": "none"}, "run_times": {"this_property": ["r²SCAN+rVV10 single point with band energies, 6 runs (14 atoms, 24 k-points): from 13 s (bands at 254 k-points) to 29 s (bands at 320 k-points) on 16 vCPUs (Intel Xeon), summing to 1.9 min.", "BoltzTraP2, band interpolation and Boltzmann transport (14 atoms, 6 bands, 693 irreducible k-points): 24 s on 4 vCPUs (AMD EPYC).", "Together these used 32 vCPU-minutes."]}}